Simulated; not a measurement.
{"formula": "TlPbAs3S6", "space_group": "Fdd2", "property": "band gap under pressure", "method": {"name": "r²SCAN, from cells of slightly less and more volume with the shape and atoms relaxed, at 0 K", "program": "dft", "known_error": "In our tests of r²SCAN on nine mostly stiff crystals without moments, the gap's dE/d ln V was on average 1.0 eV from the measured one and its dE/dP 7 meV per GPa, though a soft crystal's error per GPa can be many times that."}, "notes": ["The slopes leave out spin–orbit coupling, which can change them.", "The remaining notes are on the crystal's structure and ground state.", "Without spin–orbit coupling, the gap in r²SCAN of a compound of Pb, Bi or Po can be far wider than the real one, as it is in PbTe and Bi₂Te₃.", "With spin–orbit coupling a gap in r²SCAN is usually too narrow, so it needn't be nearer the real one than the gap without."], "caution": "The crystal's structure or ground state is in some doubt; see the notes after the results.", "values": {"gap_slope_with_pressure_meV_per_GPa": -104, "gap_slope_with_log_volume_eV": 1.89, "least_direct_gap_slope_with_log_volume_eV": 1.79, "hydrostatic_bulk_modulus_GPa": 18.2}, "structure": {"cell": {"a": 15.639, "b": 48.373, "c": 5.969}, "sites": [["Tl", "16b", 0.0439, 0.2173, 0], ["Pb", "16b", 0.0215, 0.1224, 0.063], ["As", "16b", 0.0113, 0.0333, 0.1688], ["As", "16b", 0.0504, 0.1671, 0.5677], ["As", "16b", 0.0957, 0.0756, 0.6033], ["S", "16b", 0.0019, 0.4595, 0.041], ["S", "16b", 0.0307, 0.3706, 0.0077], ["S", "16b", 0.0445, 0.2974, 0.9732], ["S", "16b", 0.1051, 0.4955, 0.6641], ["S", "16b", 0.1095, 0.3316, 0.5018], ["S", "16b", 0.1166, 0.4181, 0.5122]], "relaxed_in": "r²SCAN", "starting_structure": "a measured one from the Crystallography Open Database"}, "ground_state": {"method": "r²SCAN", "program": "dft", "energy_above_hull_meV_per_atom": 0, "band_gap_eV": 1.98, "band_gap_with_spin_orbit_eV": 1.79, "magnetic_order": "none"}, "notes_on_the_results": {"notes": ["With 2% less and more volume (steps of 0.02 in ln V), and the shape and atoms relaxed, the pressure changes by +0.40 and −0.33 GPa, which is a bulk modulus of 18.2 GPa. Each 1% of volume changes a by 0.21%, b by 0.40% and c by 0.40%.", "The r²SCAN gap changes by −40 meV when squeezed and by +36 meV when stretched, so dE/d ln V is 1.89 eV and dE/dP is −103.6 meV per GPa.", "The least direct gap changes by −37 meV when squeezed and by +34 meV when stretched, so its dE/d ln V is 1.79 eV and its dE/dP is −98.3 meV per GPa.", "The remaining notes are on the crystal's structure and ground state.", "Its volume ends 5% larger than in the measured structure from which it began, which is beyond the usual error.", "The ground state's band edges weren't searched for again with spin–orbit coupling, so its gap with that may be too wide."]}, "run_times": {"this_property": ["r²SCAN relaxation in a fixed cell, 8 runs (44 atoms, 60 k-points): from 78 s (1 step) to 4.3 min (7 steps) on 16 vCPUs (Intel Xeon), summing to 23 min.", "r²SCAN single point with band energies, 3 runs (44 atoms, 15 k-points): from 47 s to 73 s (both of those: bands at 25 k-points) on 16 vCPUs (Intel Xeon), summing to 2.8 min.", "Together these used 7.0 vCPU-hours."]}}